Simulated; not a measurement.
{"material": "amorphous As₂₁Ge₂₁S₅₈", "nominal_atomic_percent": {"As": 21.0, "Ge": 21.0, "S": 58.0}, "how_its_cells_were_made": "A learned potential (a NEP) cooled 6 melts of about 100 atoms (starting temperature 1200 K) at 0.7 K/ps, under 0.3 GPa, and another, PET-MAD, annealed them. VASP, in r²SCAN+rVV10 without spin, then relaxed each glass's atoms and volume at 0 K. The melts were cooled under a load, which was chosen to bring six trial glasses near their measured densities. So fast a quench leaves more disorder than a real glass has, and the composition may really crystallise or unmix.", "cells": 6, "density": {"method": "The volume that VASP's r²SCAN+rVV10 gave after the learned potential's quench.", "known_error": "It was about 4% under the measured density in 32 chalcogenide glasses and films.", "g_per_cm3": 3.06}, "thermal_conductivity": {"method": "Calculated by the harmonic theory of Allen and Feldman, in r²SCAN+rVV10 without spin, by our plane-wave PAW DFT code. That relaxed each cell's atoms again at its volume, to 0.003 eV/Å, and found its force constants by perturbation theory, at 300 eV and Γ. They were interpolated to 4×4×4 wavevectors, with the long-ranged forces of the Born charges. Those forces are left out in cell 5, where the filled and empty levels at that k-point, which may be a defect's, lie within 0.5 eV, and the levels there are smeared by 0.05 eV. A mode's diffusivity sums its couplings to the others by the heat flux, and we gave that sum's delta function a Gaussian's standard deviation of 0.56 to 0.62 meV, which is four spacings of the lower half of the modes. The modes have Bose–Einstein statistics, and the structure is frozen at every temperature. Anharmonicity, the long free paths of sound waves, any electrons' heat and a film's interfaces are left out.", "known_error": "It usually reads low, and it failed its check on changes. For about 35 chalcogenide glasses and films at room temperature, it gave a median of about 0.75 of the measured value, and 0.6 to 1.15 for eight in ten. Most bulk selenides read about 0.7, as did Ge₂Sb₂Te₅, the best-measured film, while one laboratory's films and two Te-rich glasses mostly read high. It followed the changes among bulk Ge–Ga–Se glasses, but among like tellurides it did worse than assuming none. Other temperatures are unchecked, and many such glasses soften or crystallise below 600 K.", "numerical_tests": "In tests on about ten chalcogenide cells, another k-point moved the value at 300 K by up to 4%, and the recommended 500 eV by about 1% at most. Leaving out the Born charges' forces lowered it by 2 to 6%. VASP's force constants, with our own sum, gave 7% more in one cell. Twice the atoms moved GeSe₂'s by −1 ± 3%.", "at_300_k_w_per_m_k": 0.2, "its_standard_error_over_the_cells": 0.005, "by_cell_at_300_k_w_per_m_k": {"1": 0.208, "2": 0.213, "3": 0.197, "4": 0.182, "5": 0.19, "6": 0.21}, "thermal_diffusivity_at_300_k_mm2_per_s": 0.145, "by_temperature_w_per_m_k": {"100 K": 0.162, "150 K": 0.18, "200 K": 0.19, "250 K": 0.196, "300 K": 0.2, "400 K": 0.204, "500 K": 0.206, "600 K": 0.207}}, "minimum_thermal_conductivity": {"method": "Cahill and Pohl's formula, for comparison, with the speeds of sound from Voigt's averages of VASP's r²SCAN+rVV10 elastic constants. For those a learned potential proposed how the ions follow a strain.", "known_error": "It reads high. For about 35 chalcogenides, the value at 300 K was a median 1.3 times the measured one, and 1.1 to 2.1 for eight in ten. Such cells' Young's moduli average about 14% under the measured ones, so the speeds are probably a little low.", "longitudinal_and_transverse_speeds_km_per_s": [2.75, 1.54], "at_300_k_w_per_m_k": 0.35, "at_high_temperature_w_per_m_k": 0.36}, "thermodynamics": {"method": "Our harmonic sums over the same r²SCAN+rVV10 modes of our DFT code, at constant volume.", "known_error": "They weren't checked against measurements. They leave out anharmonicity, expansion, the glass transition and the configurational entropy.", "heat_capacity_j_per_g_k": {"100 K": 0.266, "150 K": 0.349, "200 K": 0.399, "250 K": 0.43, "300 K": 0.45, "400 K": 0.471, "500 K": 0.482, "600 K": 0.488}, "vibrational_entropy_at_300_k_j_per_k_and_mole_of_atoms": 32.0, "zero_point_energy_mev_per_atom": 40.0}, "vibrations": {"method": "Our sums over the same harmonic r²SCAN+rVV10 modes and Allen–Feldman diffusivities of our DFT code, with the cells pooled. A participation ratio is 1 where all atoms share a mode's energy equally.", "known_error": "They weren't checked against measurements. In four cells of various glasses, VASP's wavenumbers agreed within about 5 cm⁻¹ (root mean square). So small a cell describes the lowest band poorly, and overstates a localised mode's participation ratio.", "columns": ["per cent of the modes", "their mean diffusivity in mm²/s", "per cent of the conductivity at 300 K", "their mean participation ratio at Γ", "per cent of the infrared intensity at Γ, by the Born charges of cells 1, 2, 3, 4 and 6"], "by_wavenumber_per_cm": {"0 to 50": [8.7, 0.453, 30.1, 0.46, 0.6], "50 to 100": [16.0, 0.25, 30.5, 0.46, 1.4], "100 to 150": [17.4, 0.151, 19.6, 0.41, 4.1], "150 to 200": [12.7, 0.082, 7.6, 0.29, 6.1], "200 to 250": [5.6, 0.017, 0.7, 0.09, 1.8], "250 to 300": [2.8, 0.014, 0.3, 0.04, 7.3], "300 to 350": [11.6, 0.04, 2.9, 0.13, 32.5], "350 to 400": [17.0, 0.066, 6.6, 0.21, 35.0], "400 to 450": [8.0, 0.038, 1.7, 0.14, 10.8], "450 to 500": [0.1, 0.005, 0.0, 0.02, 0.4]}}, "dielectric_response": {"method": "Perturbation theory in r²SCAN+rVV10 by our DFT code, on one shifted k-point, with the ions' part from the harmonic modes at Γ. One soft mode can dominate that part in a cell, so these are medians over cells 1, 2, 3, 4 and 6.", "known_error": "These weren't checked against measurements, and defect levels in a quenched cell's gap can inflate them. In 99 chalcogenide cells the electronic constant was a median 6% above that of a method in VASP, and the static one 9%.", "electronic_dielectric_constant": 5.59, "static_dielectric_constant": 8.63, "mean_born_charges_e": {"As": 1.13, "Ge": 2.57, "S": -1.34}}, "run_times": ["r²SCAN+rVV10 relaxation, perturbation theory with a field and Allen–Feldman sums in our DFT code, 5 runs (96 to 104 atoms): 518 to 721 s each on 16 vCPUs (AMD EPYC).", "r²SCAN+rVV10 relaxation, perturbation theory and Allen–Feldman sums in our DFT code (96 atoms): 508 s on 16 vCPUs (AMD EPYC)."]}